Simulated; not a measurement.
{"formula": "KTeOF3", "space_group": "P2_1", "property": "surface energy and band edges", "of": {"face": "(0 1 0)", "terminations": ["half a plane of F, with F at 0.81 Å and Te at 1.80 Å beneath it as cut", "half a plane of F, with OF at 0.22 Å beneath it as cut"]}, "method": {"name": "r²SCAN on a slab", "program": "dft"}, "notes": ["The cut leaves half of one plane on each side, and a face that ends in a whole plane can have very different values.", "The cut breaks 4.1 K–O (2.70 to 2.85 Å), 3.1 K–F (2.75 to 2.87 Å) and 1.0 Te–F (1.93 Å) bonds per nm², for the two new faces together.", "The slab's two sides differ, so its energy and stress are their means, and any pair of numbers is in the order of the terminations.", "The slab is bare and stoichiometric. A learned potential (PET-OMat) chose its cut.", "The values leave out spin–orbit coupling.", "The remaining notes are on the crystal's structure and ground state.", "The gap of a halide in r²SCAN is typically 25 to 35% too narrow, by our tests."], "caution": "Some of these results are doubtful; see the notes after them.", "structure": {"cell": {"a": 6.239, "b": 4.731, "c": 7.937, "beta": 100.34}, "sites": [["K", "2a", 0.1469, 0, 0.3308], ["Te", "2a", 0.3478, -0.0466, 0.7997], ["O", "2a", 0.0852, 0.0188, 0.671], ["F", "2a", 0.249, 0.0327, 1.0221], ["F", "2a", 0.286, 0.5725, 0.8617], ["F", "2a", 0.5544, 0.243, 0.3959]], "relaxed_in": "r²SCAN", "starting_structure": "a calculated one from the Materials Project", "slab": {"atoms": 120, "thickness_A": 23.7, "surface_cell": {"a": 7.94, "b": 12.48, "gamma": 100.3}}}, "values": {"mean_surface_energy_J_per_m2": null, "ionisation_energy_eV": null, "electron_affinity_eV": null}, "ground_state": {"method": "r²SCAN", "program": "dft", "energy_above_hull_meV_per_atom": 84, "magnetic_order": "none"}, "notes_on_the_results": {"notes": ["As cut, the slab has an electric field inside, from a polar cut or from charge that passes between its sides, and it wasn't relaxed. Another termination of this face needn't have one. Such a field tilts a slab's levels, and makes its energy depend on its thickness. So its figures are unreliable, and none is given as a value.", "The remaining notes are on the crystal's structure and ground state.", "The crystal's relaxation moved far from the starting structure.", "The crystal lies 84 meV per atom above another structure of this formula, a measured one (COD 1536507) in space group P4_2/n."], "on_the_method": {"known_error": "None applies, since it gives no value."}}, "run_times": {"this_property": ["The learned potential PET-OMat, first guess at the structure, which DFT may not use (12 atoms): 10 s on 4 vCPUs (AMD EPYC).", "The learned potential PET-OMat, screening and relaxations of candidate slabs, 3 runs (at most 128 atoms): from 2.6 min (1 face) to 11 min (13 faces) on 16 vCPUs, summing to 17 min.", "r²SCAN relaxation in a fixed cell, 2 runs (8 k-points, cell with vacuum): 1.7 min (72 atoms, 9 steps) and 2.0 min (48 atoms, 10 steps) on 16 vCPUs (Intel Xeon).", "r²SCAN single point, 6 runs: from 39 s (48 atoms, 10 k-points, cell with vacuum) to 7.1 min (60 atoms, 63 k-points, cell with vacuum) on 16 vCPUs (Intel Xeon), summing to 14 min.", "r²SCAN single point, 4 runs: from 18 s (12 atoms, 72 k-points) to 43 s (48 atoms, 3 k-points, cell with vacuum) on 4 vCPUs (Intel Xeon), summing to 1.9 min.", "r²SCAN single point with band energies (72 atoms, 10 k-points, bands at 18 k-points, cell with vacuum): 2.3 min on 16 vCPUs (Intel Xeon).", "r²SCAN single point with band energies, 2 runs (12 atoms, bands at 1 k-point): 11 s (24 k-points) and 13 s (36 k-points) on 4 vCPUs (Intel Xeon).", "HSE06 single point with band energies (12 atoms, 24 k-points, bands at 3 k-points): 38 s on 16 vCPUs (Intel Xeon).", "HSE06 single point (48 atoms, 3 k-points, cell with vacuum): 3.7 min on 16 vCPUs (Intel Xeon).", "Together these used 11 vCPU-hours.", "These runs were for 3 cuts of its faces together."]}}